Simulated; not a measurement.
{"formula": "CaSb10O10S6", "space_group": "C2/c", "property": "refractive index and optical absorption", "method": {"name": "r²SCAN by independent particles, moved to HSE06's gap, without excitons, local fields, phonons or spin–orbit coupling", "program": "dft", "known_error": "In our tests on 54 crystals with direct gaps over 1.2 eV, it missed the refractive index measured below the gap by 3% on average, while Abbe numbers were about a quarter too high, and absorption near the edge was often only half the measured."}, "notes": ["If p, d or f levels of Sb form a band edge, spin–orbit coupling mixes them, which can brighten a weak or forbidden transition, though not one that parity forbids, and can shrink the spread between polarisations.", "The onsets share the error of HSE06's gap. In our tests on 150 semiconductors to which it gave 1 to 4 eV, HSE06 missed the measured gap by 0.3 eV on average, and was up to about 1 eV too narrow in ionic ones.", "Coordinates of k are in the reciprocal axes of the conventional cell.", "The remaining notes are on the crystal's structure and ground state.", "The gap in r²SCAN is typically 20 to 30% too narrow, by our tests."], "values": {"refractive_index_at_long_wavelengths": 2.48, "electronic_permittivity": 6.17, "refractive_index_at_589_nm": 2.7, "refractive_index_at_589_nm_by_polarisation": {"nearly perpendicular to the bc plane": 2.62, "along b": 2.65, "at 6° from c": 2.82}, "birefringence_at_long_wavelengths": 0.115, "birefringence_at_589_nm": 0.196, "abbe_number": null, "onset_of_direct_absorption_at_1_per_μm_eV": 2.56, "onset_above_band_gap_eV": 0.05, "onset_of_direct_absorption_at_10_per_μm_eV": 3.16, "direct_absorption_at_589_nm_per_μm": 0, "efficiency_of_an_ideal_solar_cell_0.5_μm_thick_by_direct_absorption_percent": 11.0}, "structure": {"cell": {"a": 25.599, "b": 5.721, "c": 17.142, "beta": 117.58}, "sites": [["Ca", "4e", 0, 0.0513, 0.25], ["Sb", "8f", 0.0484, 0.4932, 0.9096], ["Sb", "8f", 0.0601, 0.056, 0.0836], ["Sb", "8f", 0.097, 0.3885, 0.7501], ["Sb", "8f", 0.1638, 0.1131, 0.4503], ["Sb", "8f", 0.2261, 0.4095, 0.1324], ["O", "8f", 0.0242, 0.1698, 0.4815], ["O", "8f", 0.0298, 0.3844, 0.1796], ["O", "8f", 0.0438, 0.1439, 0.6637], ["O", "8f", 0.0615, 0.2808, 0.8251], ["O", "8f", 0.0824, 0.2451, 0.3717], ["S", "8f", 0.1723, 0.0722, 0.3119], ["S", "8f", 0.1751, 0.2533, 0.6417], ["S", "8f", 0.2043, 0.4836, 0.9742]], "relaxed_in": "r²SCAN", "starting_structure": "a measured one from the Crystallography Open Database"}, "ground_state": {"method": "r²SCAN", "program": "dft", "energy_above_hull_meV_per_atom": 0, "magnetic_order": "none"}, "notes_on_the_results": {"notes": ["Every transition is moved up by 0.47 eV, which makes the least direct gap 2.52 eV, as in HSE06. That is also its band gap, to within 0.02 eV.", "The transition across r²SCAN's least direct gap, at the zone-boundary point k = (0.5, 0.5, 0), is forbidden or nearly so: its Kane energy 2|p|²/m is under 0.01 eV. The first transition at that point whose mean Kane energy is 1 eV or more lies 0.82 eV higher.", "Some polarisation reaches 1 per μm at 2.54 eV, and at 2.76 eV all of them do, a spread of 0.22 eV. The first polarisation lies along c and the last nearly perpendicular to the bc plane, 88° apart.", "Up to 10 eV, the mean ε₂, smoothed by 0.1 eV, has a peak of 8.7 at 4.8 eV.", "The mean index rises by 0.2700 from 656 to 486 nm, for an Abbe number of 6.3, which doesn't count, since the crystal absorbs at or near those wavelengths.", "Sunlight (AM1.5G) offers 6.2 mA/cm² above the band gap of 2.50 eV, of which a film 500 nm thick on a mirror, with no reflection at its front, absorbs 5.4. With only the radiative loss of a perfect absorber with that gap, a film's efficiency would be 11.0%."]}, "run_times": {"this_property": ["HSE06 single point with band energies (54 atoms, 5 k-points, bands at 8 k-points): 2.1 min on 32 vCPUs (AMD EPYC).", "r²SCAN single point with independent-particle optics, 2 runs (54 atoms, 24 k-points): 60 s (1 k-point for the optics, 96 empty bands) and 17 min (221 empty bands, k·p interpolation between the k-points) on 16 vCPUs (AMD EPYC).", "Together these used 6.0 vCPU-hours."]}}